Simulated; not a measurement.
{"formula": "NaCdSb", "space_group": "Pnma", "property": "Seebeck coefficient against doping and temperature", "of": {"carriers": "holes"}, "method": {"name": "Boltzmann equation at a constant relaxation time, on HSE06's bands with spin–orbit coupling, as our own script fitted them to its levels and r²SCAN's", "program": "The DFT code and BoltzTraP2 26.3.1", "known_error": "In our tests on 16 doped crystals with gaps under 1 eV in r²SCAN, it missed 66 measured coefficients by 20 μV/K in the median, and nine in ten by under 70. Our checks add no k-points between the lines that a note describes, so a value can occasionally be off by several times what they show, above all where many bands cross near an edge, as in a supercell."}, "notes": ["The undoped values hang on the gap, and the coefficient above all on the assumption that electrons and holes have the same relaxation time. At 300 K they hold only for a perfect crystal, since a real one's defects can outnumber so few carriers.", "Each mass is that of one parabolic band with as many holes and the same conductivity or Seebeck coefficient. Those are of the holes alone, and count the undoped crystal's own among them.", "The values without an axis are for grains of all orientations side by side.", "While one sign of carrier conducts, the coefficient depends on how the relaxation time changes with energy, and not on its length. The second set of values has scattering in proportion to the density of states, which in doped crystals missed measurements by more, nearly always falling short, and sometimes had the wrong sign.", "Doping only moves the Fermi level in the static crystal's bands, which is crude at 10²¹ per cm³. Phonon drag and polarons are left out, and whether the crystal can be so doped or so heated isn't calculated.", "The remaining notes are on the crystal's structure and ground state.", "A real form can lie above another if it is made at high pressure or temperature. DFT can also misrank two forms, as r²SCAN puts rutile above anatase, and hcp Co above bcc.", "The ground state's two gaps alone don't show whether spin–orbit coupling has inverted the bands.", "With spin–orbit coupling a gap in r²SCAN+rVV10 is usually too narrow, unless the bands are inverted, so it needn't be nearer the real one than the gap without."], "caution": "Some of these results are doubtful; see the notes after them.", "values": {"net_doping_per_cm3": [1e+18, 1e+19, 1e+20, 1e+21], "seebeck_coefficient_microvolt_per_K": {"300 K": [376, 204, 94, 24], "600 K": [306, 321, 158, 47], "900 K": [-142, 245, 204, 70]}, "seebeck_coefficient_with_scattering_by_density_of_states_microvolt_per_K": {"300 K": [270, 104, 54, 4], "600 K": [147, 218, 96, 10], "900 K": [-190, 114, 132, 19]}, "seebeck_coefficient_by_axis_microvolt_per_K": {"a": {"300 K": [362, 188, 82, 19], "600 K": [466, 303, 144, 40], "900 K": [258, 341, 190, 60]}, "b": {"300 K": [370, 206, 101, 27], "600 K": [200, 329, 168, 54], "900 K": [-226, 192, 214, 81]}, "c": {"300 K": [420, 238, 102, 25], "600 K": [218, 341, 167, 48], "900 K": [-233, 194, 211, 69]}}, "conductivity_over_relaxation_time_1e18_per_ohm_m_s": {"300 K": [0.071, 0.62, 5.0, 40], "600 K": [0.07, 0.53, 4.9, 39], "900 K": [0.45, 0.61, 4.7, 38]}, "conductivity_over_relaxation_time_by_axis_1e18_per_ohm_m_s": {"a": {"300 K": [0.11, 0.93, 6.1, 39], "600 K": [0.08, 0.7, 5.8, 38], "900 K": [0.24, 0.65, 5.4, 36]}, "b": {"300 K": [0.06, 0.51, 4.4, 42], "600 K": [0.069, 0.46, 4.5, 41], "900 K": [0.58, 0.61, 4.4, 40]}, "c": {"300 K": [0.043, 0.42, 4.4, 39], "600 K": [0.063, 0.43, 4.4, 38], "900 K": [0.54, 0.58, 4.3, 36]}}, "undoped_seebeck_coefficient_microvolt_per_K": {"300 K": -395, "600 K": -269, "900 K": -203}, "undoped_seebeck_coefficient_with_scattering_by_density_of_states_microvolt_per_K": {"300 K": -450, "600 K": -313, "900 K": -220}, "undoped_seebeck_coefficient_by_axis_microvolt_per_K": {"a": {"300 K": 704, "600 K": 337, "900 K": 205}, "b": {"300 K": -596, "600 K": -372, "900 K": -271}, "c": {"300 K": -644, "600 K": -371, "900 K": -280}}, "undoped_conductivity_over_relaxation_time_1e18_per_ohm_m_s": {"300 K": 0.00028, "600 K": 0.061, "900 K": 0.49}, "undoped_conductivity_over_relaxation_time_by_axis_1e18_per_ohm_m_s": {"a": {"300 K": 0.00014, "600 K": 0.026, "900 K": 0.22}, "b": {"300 K": 0.00039, "600 K": 0.083, "900 K": 0.64}, "c": {"300 K": 0.00032, "600 K": 0.074, "900 K": 0.6}}, "undoped_carriers_of_each_sign_per_cm3": {"300 K": 1100000000000000.0, "600 K": 2.8e+17, "900 K": 2.7e+18}, "fermi_level_below_the_valence_band_top_eV": {"300 K": [-0.04, 0.03, 0.14, 0.48], "600 K": [-0.16, -0.04, 0.12, 0.47], "900 K": [-0.22, -0.12, 0.08, 0.45]}, "conductivity_mass_in_electron_masses": {"300 K": [0.4, 0.46, 0.57, 0.71], "600 K": [0.52, 0.53, 0.58, 0.73], "900 K": [0.57, 0.57, 0.6, 0.75]}, "seebeck_mass_in_electron_masses": {"300 K": [0.4, 0.46, 0.72, 0.79], "600 K": [0.59, 0.61, 0.71, 0.8], "900 K": [0.68, 0.68, 0.72, 0.8]}, "highest_power_factor_over_relaxation_time_1e10_W_per_m_K2_s": {"300 K": 4.3, "600 K": 13, "900 K": 23}, "doping_at_that_power_factor_per_cm3": {"300 K": 1e+20, "600 K": 2e+20, "900 K": 3e+20}, "seebeck_coefficient_at_that_power_factor_microvolt_per_K": {"300 K": 90, "600 K": 127, "900 K": 134}, "with_a_coefficient_of_at_least_100_microvolt_per_K": {"highest_power_factor_over_relaxation_time_1e10_W_per_m_K2_s": {"300 K": 4.3}, "doping_at_that_power_factor_per_cm3": {"300 K": 9e+19}, "seebeck_coefficient_at_that_power_factor_microvolt_per_K": {"300 K": 100}}, "gap_of_these_bands_eV": 0.43}, "structure": {"cell": {"a": 7.922, "b": 4.71, "c": 8.49}, "sites": [["Na", "4c", 0.0148, 0.25, 0.1806], ["Cd", "4c", 0.1495, 0.25, 0.5761], ["Sb", "4c", 0.2747, 0.25, 0.8943]], "relaxed_in": "r²SCAN+rVV10", "starting_structure": "a calculated one from the Materials Project"}, "ground_state": {"method": "r²SCAN+rVV10", "program": "dft", "energy_above_hull_meV_per_atom": 10, "magnetic_order": "none"}, "notes_on_the_results": {"notes": ["The bands are r²SCAN's, corrected by a fit to HSE06's own levels at 38 k-points. Near the edges the fit misses a point that is left out of it by about 3 meV, on average.", "The bands have a gap of 0.43 eV, against a gap of 0.23 eV in r²SCAN with spin–orbit coupling. HSE06 was made self-consistent on a thin k-mesh, which can widen a narrow gap by about 0.05 eV.", "Within 0.3 eV of their top, the valence bands have maxima at Γ (one valley) and at Γ (one valley, 0.10 eV lower).", "The sums count the calculated bands' states within 1.2 eV of the band edges, with BoltzTraP2's limit on the Fermi function's argument (fd._FD_XMAX) set to 60. For the second set, our script finds the mean squared velocity at each energy in bins of 0.005 meV, on up to eight randomly shifted k-meshes.", "BoltzTraP2 interpolated the bands from 956 k-points that symmetry leaves distinct, and misses further points near the edges by about 2 meV. The crystal's lattice planes lie up to 8.5 Å apart, so each k-point near a band edge was put on a line of 16 across the zone, at right angles to those planes. As a check, the sums were repeated with lines of half as many, and with a Fourier series that is smoother from one line to the next, each time with other random shifts. That changes the given tables of Seebeck coefficients and conductivities by 4% or less, with a coefficient's size taken as at least 86 μV/K and at most 500.", "The undoped crystal's own electrons and holes change the coefficient by 10 μV/K or more up to 10¹⁸ per cm³ at 600 K and up to 10¹⁹ at 900 K, and the second set's often at heavier doping and lower temperature too. Those values, of which some even have their sign reversed, hang on the gap, and on giving electrons and holes the same relaxation time.", "The highest power factor is sought among the dopings of 10¹⁷ to 10²¹ per cm³ that give the coefficient the carriers' own sign, and leave the Fermi level within 0.5 eV of the gap. At 300 K its coefficient is under 100 μV/K in size, so the carriers' own conduction of heat would leave a poor thermoelectric.", "The remaining notes are on the crystal's structure and ground state.", "The crystal lies 10 meV per atom above another structure of this formula, one from our own calculations in space group P6_3mc.", "In r²SCAN+rVV10, a gap as narrow as this crystal's is often half the real one, or less."]}, "run_times": {"this_property": ["r²SCAN single point, 2 runs (12 atoms): 10 s (45 k-points) and 18 s (128 k-points) on 4 vCPUs (AMD EPYC).", "r²SCAN single point with band energies (12 atoms, 72 k-points, bands at 102 k-points): 11 s on 16 vCPUs (AMD EPYC).", "r²SCAN single point with band energies (12 atoms, 72 k-points, bands at 4 k-points): 14 s on 4 vCPUs (AMD EPYC).", "r²SCAN+SOC single point with band energies, 8 runs (12 atoms, 60 k-points): from 12 s (bands at 8 k-points) to 34 s (bands at 81 k-points) on 16 vCPUs, summing to 3.1 min.", "Gaussian-process model of a hybrid's correction to the bands, 3 runs: 1 to 2 s each on 4 vCPUs (AMD EPYC), summing to 4 s.", "HSE06+SOC single point with band energies, 4 runs (12 atoms, 18 k-points, light settings): from 60 s (bands at 6 k-points) to 81 s (bands at 9 k-points) on 32 vCPUs (AMD EPYC), summing to 4.6 min.", "r²SCAN+SOC single point with band energies, 8 runs (12 atoms, 60 k-points): from 65 s to 2.4 min (both of those: bands at 88 k-points) on 16 vCPUs (Intel Xeon), summing to 15 min.", "BoltzTraP2, band interpolation and Boltzmann transport, 3 runs (12 atoms, 8 bands): from 21 s to 39 s (both of those: 956 irreducible k-points) on 4 vCPUs (AMD EPYC), summing to 95 s.", "BoltzTraP2, band interpolation and search for valleys (12 atoms, 8 bands, 257 irreducible k-points): 11 s on 4 vCPUs (AMD EPYC).", "Together these used 7.5 vCPU-hours."]}}